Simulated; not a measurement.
{"formula": "Tl2URu3O12", "space_group": "P1", "property": "Bader charges", "method": {"name": "r²SCAN, with Bader's analysis of the density", "program": "our DFT code", "known_error": "In our tests on over 100 crystals, our DFT code's and VASP's mean charges of an element differed by 0.01 e in the median, and by about 0.3 e at most, in perchlorates, where our DFT code's match a calculation with all the electrons."}, "notes": ["Sites are numbered by element in the order of the structure's list, and are given only where an element's atoms differ by 0.05 e or more.", "A Bader charge is not an oxidation state: in a salt it's usually smaller, and in an alloy it also counts how the atoms share the space.", "Our own script averages the atoms' charges, and gives any maximum of the density on a bond between two like atoms of a non-metal or metalloid to those atoms.", "Electrons between the atoms, as in an electride, count as an atom's unless the density has a maximum there.", "The values leave out spin–orbit coupling.", "The remaining notes are on the crystal's structure and ground state.", "Without a U, r²SCAN can turn an insulating oxide or halide with moments into a metal.", "The magnetic orders were compared without spin–orbit coupling, which is strong on Ru, and can change which is lowest.", "r²SCAN can give a metal moments that are too large, or that the real one lacks, and can choose the wrong order."], "structure": {"cell": {"a": 7.176, "b": 7.525, "c": 10.398, "alpha": 86.56, "beta": 89.76, "gamma": 89.9}, "sites": [["Tl", "1a", 0, 0, 0], ["Tl", "1a", 0.0037, 0.3713, 0.1794], ["Tl", "1a", 0.4932, 0.4032, 0.4547], ["Tl", "1a", 0.5042, 0.849, 0.6782], ["U", "1a", 0.0021, 0.0133, 0.5055], ["U", "1a", 0.5019, 0.5126, 0.005], ["Ru", "1a", 0.0003, 0.5141, 0.5076], ["Ru", "1a", 0.2476, 0.2654, 0.7566], ["Ru", "1a", 0.2543, 0.766, 0.2569], ["Ru", "1a", 0.501, 0.0137, 0.0066], ["Ru", "1a", 0.7505, 0.2639, 0.7555], ["Ru", "1a", 0.7525, 0.7644, 0.2557], ["O", "1a", 0.0005, 0.2439, 0.8199], ["O", "1a", 0.0025, 0.7761, 0.1881], ["O", "1a", 0.0084, 0.279, 0.4352], ["O", "1a", 0.1864, 0.5823, 0.3815], ["O", "1a", 0.1998, 0.9469, 0.3744], ["O", "1a", 0.2008, 0.442, 0.6217], ["O", "1a", 0.2046, 0.0797, 0.6361], ["O", "1a", 0.2995, 0.0749, 0.8884], ["O", "1a", 0.2995, 0.4421, 0.8749], ["O", "1a", 0.3011, 0.5743, 0.138], ["O", "1a", 0.3033, 0.9423, 0.1209], ["O", "1a", 0.4973, 0.2471, 0.0695], ["O", "1a", 0.5011, 0.2634, 0.7016], ["O", "1a", 0.5023, 0.7553, 0.3047], ["O", "1a", 0.5064, 0.7787, 0.9372], ["O", "1a", 0.6967, 0.4461, 0.8737], ["O", "1a", 0.6998, 0.0781, 0.8874], ["O", "1a", 0.7043, 0.9482, 0.1205], ["O", "1a", 0.7087, 0.579, 0.1354], ["O", "1a", 0.7986, 0.0742, 0.6365], ["O", "1a", 0.8043, 0.9419, 0.3742], ["O", "1a", 0.8082, 0.5761, 0.3829], ["O", "1a", 0.8198, 0.4331, 0.6258], ["O", "1a", 0.9966, 0.7459, 0.5698]], "relaxed_in": "r²SCAN", "starting_structure": "a calculated one from the Alexandria database"}, "values": {"mean_charges_e": {"Tl": 0.96, "U": 3.02, "Ru": 2.2, "O": -0.96}, "charges_of_unlike_sites_e": {"Tl1": 1.22, "Tl2": 0.85, "Tl3": 0.93, "Tl4": 0.85, "O1": -0.92, "O2": -0.96, "O3": -1.04, "O4": -0.95, "O5": -0.98, "O6": -0.9, "O7": -1.03, "O8": -0.93, "O9": -0.97, "O10": -1.04, "O11": -0.91, "O12": -0.98, "O13": -0.92, "O14": -0.86, "O15": -1.03, "O16": -0.98, "O17": -0.94, "O18": -0.91, "O19": -1.03, "O20": -1.04, "O21": -0.97, "O22": -0.94, "O23": -0.87, "O24": -0.96}, "mean_basin_volumes_Å3": {"Tl": 30.2, "U": 14.4, "Ru": 9.7, "O": 13.8}}, "ground_state": {"method": "r²SCAN", "program": "our DFT code", "energy_above_hull_meV_per_atom": 69, "magnetic_order": "ferrimagnetic"}, "notes_on_the_results": {"notes": ["The basins leave out 4% of the cell, where the density is under 0.001 electrons per bohr³.", "The remaining notes are on the crystal's structure and ground state.", "The crystal's relaxation began in space group R-3m with 18 atoms in the primitive cell, and didn't keep that symmetry."]}, "run_times": {"this_property": ["Our DFT code, r²SCAN single point with Bader charges (36 atoms, 168 k-points, spin-polarised): 11 min on 16 vCPUs (Intel Xeon)."]}}